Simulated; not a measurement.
{"formula": "LaCo5Zn7", "space_group": "Imm2", "property": "magnetic ground state among collinear orders", "method": {"name": "r²SCAN", "program": "dft", "known_error": "On metals of V to Ni other than oxides and halides in our tests, it told rightly whether a magnet has a net moment or is an antiferromagnet in 82 of 96, made strong magnets' net moments 14% too large on average, and gave moments to 13 of 22 that have no magnetic order. Its competing phases and elements may have used any of our builds. Put on one zero, their energies agreed within 0.13 meV per atom in nine of ten, but about one magnetic run in fifty ended in another state."}, "notes": ["The moments are spins alone, and a site's is that within a sphere whose radius is about 0.4 of its atom's shortest bond.", "A label such as Co1 counts that element's sites, in the structure's order.", "The polarisation is averaged over about 0.1 eV.", "Moments that are too large can reverse the polarisation's sign, as they do in iron.", "r²SCAN puts the magnetic metals Cr, Fe and Co too low in energy beside many of their compounds, so one that has been made can seem unstable, most of all where that element is among its competing phases.", "In our tests r²SCAN made most magnetic metals' net moments too large, a few by over half. A weak moment can be several times too large, and even a large one may not be real."], "caution": "Some of these results are doubtful; see the notes after them.", "structure": {"cell": {"a": 4.87, "b": 8.678, "c": 8.778}, "sites": [["La", "2a", 0, 0, 0], ["Co", "2b", 0, 0.5, 0.2672], ["Co", "8e", 0.2493, 0.2448, 0.7642], ["Zn", "2a", 0, 0, 0.3488], ["Zn", "2a", 0, 0, 0.6599], ["Zn", "2b", 0, 0.5, 0.7427], ["Zn", "4d", 0, 0.2728, 0.512], ["Zn", "4d", 0, 0.35, 0.0143]], "relaxed_in": "r²SCAN", "starting_structure": "a calculated one from the Alexandria database"}, "values": {"magnetic_order": "ferromagnetic", "kind_of_order_is_decided_in_this_method": false, "net_moment_μB_per_formula_unit": 7.2, "magnetisation_T": 0.45, "site_moments_μB": {"La": -0.09, "Co1": 1.81, "Co2": 1.62, "Zn1": -0.04, "Zn2": -0.04, "Zn3": -0.03, "Zn5": -0.03}, "spin_polarisation_at_fermi_level_percent": 9, "list_of_orders": [{"order": "parallel spins", "energy_meV_per_magnetic_atom": 0}, {"order": "spins opposed in none of the Co2–Co2 pairs at 2.43 Å, none of the Co1–Co2 pairs at 2.45 Å and half of the Co2–Co2 pairs at 4.39 Å", "energy_meV_per_magnetic_atom": 6.9}, {"order": "spins opposed in none of the Co2–Co2 pairs at 2.43 Å, none of the Co1–Co2 pairs at 2.45 Å and all of the Co2–Co2 pairs at 4.39 Å", "energy_meV_per_magnetic_atom": 9.5}]}, "ground_state": {"method": "r²SCAN", "program": "dft", "energy_above_hull_meV_per_atom": 71}, "notes_on_the_results": {"notes": ["By their coarse meshes of k-points, the list's energies can be several meV off.", "The magnetic order is undecided, since the lowest states are too close to rank with confidence. One of them has opposed spins and no net moment, and the values are for another.", "This is the lowest state found from 13 collinear starts. The list's distances and energies, per Co, are from rougher runs with fewer k-points, on the structure relaxed from parallel spins. With the two compared states relaxed and with the full k-points, the best other state lies 0.9 meV per Co higher. The list leaves out further states, from +47 up."]}}